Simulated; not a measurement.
{"formula": "CaSiO3", "space_group": "C2/m", "property": "elastic stiffness", "method": {"name": "r²SCAN, from the stresses under strains of about 1% with the atoms relaxed, at 0 K", "program": "dft", "known_error": "In our tests of r²SCAN on semiconductors and insulators without moments, the bulk modulus was typically 6% from the measured one (167 crystals), and the shear modulus 4%, mostly too high (57)."}, "notes": ["The constants are the independent ones, in Voigt's notation, with x along a and y in the plane of a and b.", "The first three moduli are a polycrystal's, as Hill's means of Reuss's and Voigt's bounds, and they give the sound speeds and the Debye temperature. The hydrostatic bulk modulus is a single crystal's, in the limit of zero pressure. The minimum conductivity is Cahill's estimate of what vibrations alone would carry in the same solid fully disordered, at high temperature, and isn't the crystal's.", "An elastically stable crystal can still have unstable vibrations.", "The remaining notes are on the crystal's structure and ground state.", "The gap in r²SCAN is typically 20 to 30% too narrow, by our tests."], "caution": "The crystal's structure or ground state is in some doubt; see the notes after the results.", "structure": {"cell": {"a": 10.555, "b": 8.071, "c": 8.883, "beta": 106.05}, "sites": [["Ca", "4g", 0, 0.2379, 0], ["Ca", "4i", 0.1684, 0, 0.3292], ["Ca", "4i", 0.4639, 0, 0.6546], ["Si", "4i", 0.2645, 0, 0.9749], ["Si", "8j", 0.1289, 0.181, 0.6888], ["O", "4i", 0.1447, 0, 0.0526], ["O", "4i", 0.1379, 0, 0.5984], ["O", "4i", 0.4105, 0, 0.0892], ["O", "8j", 0.0062, 0.1985, 0.2626], ["O", "8j", 0.1466, 0.3355, 0.5854], ["O", "8j", 0.2456, 0.3398, 0.1488]], "relaxed_in": "r²SCAN", "starting_structure": "a calculated one from the Open Quantum Materials Database"}, "values": {"bulk_modulus_GPa": 86.9, "shear_modulus_GPa": 46.9, "young_modulus_GPa": 119, "poisson_ratio": 0.27, "elastically_stable": true, "elastic_constants_GPa": {"C11": 141, "C12": 58.5, "C13": 34.0, "C22": 218, "C23": 42.6, "C33": 171, "C44": 21.0, "C55": 46.0, "C66": 61.5, "C15": -3.7, "C25": 12.8, "C35": 11.3, "C46": 4.4}, "density_g_per_cm3": 3.18, "hydrostatic_bulk_modulus_GPa": 84.8, "bulk_modulus_bounds_GPa": [84.8, 88.9], "shear_modulus_bounds_GPa": [41.7, 52.0], "universal_anisotropy_index": 1.3, "bulk_over_shear_modulus": 1.85, "young_moduli_along_x_y_z_GPa": [120, 186, 157], "linear_compressibilities_along_x_y_z_per_TPa": [5.0, 2.48, 4.32], "longitudinal_sound_speed_km_per_s": 6.85, "transverse_sound_speed_km_per_s": 3.84, "mean_sound_speed_km_per_s": 4.27, "debye_temperature_K": 554, "minimum_lattice_thermal_conductivity_W_per_m_K": 1.5}, "measured": ["Measured on CaSiO3 (wollastonite, P-1): Debye temperature 594 K (from elastic constants).", "Measured on CaSiO3 (perovskite, Pm-3m): bulk modulus 246 GPa (298 K, extrapolated to zero pressure (unquenchable phase), K0' fixed at 4, XRD compression).", "Measured on CaSiO3 (perovskite, Pm-3m): bulk modulus 246 GPa (from high-pressure compression data, K0' = 4, not quenchable).", "Measured on CaSiO3 (wollastonite, P-1): density 2.909 g/cm³ (298 K, X-ray).", "Measured on CaSiO3 (wollastonite (triclinic), P-1): density 2.92 g/cm³ (293 K).", "Measured on CaSiO3 (wollastonite, P-1): longitudinal speed of sound 7.48 km/s.", "Measured on CaSiO3 (wollastonite, P-1): transverse speed of sound 4.26 km/s."], "ground_state": {"method": "r²SCAN", "program": "dft", "energy_above_hull_meV_per_atom": 32, "magnetic_order": "none"}, "notes_on_the_results": {"notes": ["The remaining notes are on the crystal's structure and ground state.", "The crystal lies 32 meV per atom above another structure of this formula, a measured one (COD 9005777) in space group P-1."]}, "run_times": {"this_property": ["r²SCAN relaxation in a fixed cell for the elastic constants, 9 runs (30 atoms, 48 k-points): from 15 s (3 steps) to 45 s (6 steps) on 16 vCPUs (Intel Xeon), summing to 4.5 min."]}}